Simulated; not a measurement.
{"formula": "Mg3InTe4", "space_group": "I-42m", "property": "plasma frequency and Fermi velocity", "method": {"name": "r²SCAN+rVV10", "program": "The DFT code and BoltzTraP2 26.3.1", "known_error": "In our tests on 28 metals, its plasma frequencies missed the measured ones by 13% in the median and were mostly too high, most of all in the magnets Fe and FeSn, at 1.7 and 2.6 times the measured."}, "notes": ["BoltzTraP2 interpolated the bands from 180 irreducible k-points. The sums over the Fermi surface are at 300 K, without spin–orbit coupling. The plasma frequency is Drude's, unscreened. All electrons are taken to have one mean free path λ, which isn't calculated. Correlations that make electrons heavier are left out."], "structure": {"cell": {"a": 6.556, "c": 13.102}, "sites": [["Mg", "2a", 0, 0, 0], ["Mg", "4d", 0, 0.5, 0.25], ["In", "2b", 0, 0, 0.5], ["Te", "8i", 0.2351, 0.2351, 0.1307]], "relaxed_in": "r²SCAN+rVV10", "starting_structure": "a calculated one from the Alexandria database"}, "values": {"plasma_frequency_eV": 1.81, "rms_fermi_velocity_1e5_m_per_s": 3.19, "resistivity_times_mean_free_path_1e-16_ohm_m2": 49.6, "lowest_plasma_frequency_eV": 0.59, "highest_plasma_frequency_eV": 2.17, "resistivity_times_mean_free_path_along_best_axis_1e-16_ohm_m2": 34.9, "resistivity_times_mean_free_path_along_worst_axis_1e-16_ohm_m2": 320}, "ground_state": {"method": "r²SCAN+rVV10", "program": "dft", "energy_above_hull_meV_per_atom": 115, "magnetic_order": "none"}, "notes_on_the_results": {"notes": ["The plasma frequency is 2.17 eV in the ab plane and 0.59 along c, with a root mean square of 1.81. On their own k-mesh, these sums have 0.43 states per eV and atom at the Fermi level.", "The resistivity times λ is 34.9 × 10⁻¹⁶ Ω m² in the ab plane and 320 along c, with a harmonic mean of 49.6."]}, "run_times": {"this_property": ["r²SCAN+rVV10 single point with band energies (8 atoms, 144 k-points, bands at 30 k-points): 36 s on 4 vCPUs (Intel Xeon).", "r²SCAN+rVV10 single point with band energies, 4 runs (8 atoms, 144 k-points): from 16 s (bands at 84 k-points) to 36 s (bands at 320 k-points) on 16 vCPUs (Intel Xeon), summing to 1.7 min.", "BoltzTraP2, band interpolation and Boltzmann transport, 3 runs (8 atoms, 1 band): from 3 s (30 irreducible k-points) to 3 s (180 irreducible k-points) on 4 vCPUs (AMD EPYC), summing to 9 s.", "Together these used 31 vCPU-minutes."]}}